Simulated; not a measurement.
{"formula": "LaAuOSe", "space_group": "Cmme", "property": "refractive index and optical absorption", "method": {"name": "r²SCAN by independent particles, moved to HSE06's gap, without excitons, local fields, phonons or spin–orbit coupling", "program": "dft", "known_error": "In our tests on 54 crystals with direct gaps over 1.2 eV, it missed the refractive index measured below the gap by 3% on average, while Abbe numbers were about a quarter too high, and absorption near the edge was often only half the measured."}, "notes": ["If p, d or f levels of Au form a band edge, spin–orbit coupling mixes them, which can brighten a weak or forbidden transition, though not one that parity forbids, and can shrink the spread between polarisations. r²SCAN misplaces the f levels of La, so the transitions from or to them are unreliable.", "The onsets share the error of HSE06's gap. In our tests on 150 semiconductors to which it gave 1 to 4 eV, HSE06 missed the measured gap by 0.3 eV on average, and was up to about 1 eV too narrow in ionic ones.", "Coordinates of k are in the reciprocal axes of the conventional cell.", "The remaining notes are on the crystal's structure and ground state.", "In our tests on compounds of Rh, Ir, Pd, Pt or Au with oxygen or a halogen, the gap in r²SCAN was typically 30 to 50% narrower than HSE06's, which may itself be too wide."], "caution": "Some of these results are doubtful; see the notes after them.", "values": {"refractive_index_at_long_wavelengths": 2.78, "electronic_permittivity": 7.74, "refractive_index_at_589_nm": 3.1, "refractive_index_at_589_nm_by_polarisation": {"along a": 3.28, "along b": 3.08, "along c": 2.93}, "birefringence_at_long_wavelengths": 0.165, "birefringence_at_589_nm": 0.35, "abbe_number": null, "onset_of_direct_absorption_at_1_per_μm_eV": 1.91, "onset_above_band_gap_eV": 0.31, "onset_of_direct_absorption_at_10_per_μm_eV": 2.84, "direct_absorption_at_589_nm_per_μm": 3.7, "efficiency_of_an_ideal_solar_cell_0.5_μm_thick_by_direct_absorption_percent": 19.7}, "structure": {"cell": {"a": 5.89, "b": 5.915, "c": 9.538}, "sites": [["La", "4g", 0, 0.25, 0.3747], ["Au", "4e", 0.25, 0.25, 0], ["O", "4b", 0.25, 0, 0.5], ["Se", "4g", 0, 0.25, 0.7895]], "relaxed_in": "r²SCAN", "starting_structure": "a calculated one from the Open Quantum Materials Database"}, "ground_state": {"method": "r²SCAN", "program": "dft", "energy_above_hull_meV_per_atom": 0, "magnetic_order": "none"}, "notes_on_the_results": {"notes": ["Every transition is moved up by 0.39 eV, which makes the least direct gap 1.86 eV, as in HSE06. The band gap in HSE06 is 1.59 eV, and without phonons nothing is absorbed between the two.", "The transition across r²SCAN's least direct gap, at a point near k = (0.82, 0, 0), is weak: its Kane energy 2|p|²/m is 0.11 eV, as a mean over polarisations (0.00 along a, 0.00 along b and 0.33 along c). The first transition at that point whose mean Kane energy is 1 eV or more lies 1.31 eV higher.", "Some polarisation reaches 1 per μm at 1.90 eV, and at 2.60 eV all of them do, a spread of 0.71 eV. By axis, it is first reached at 1.90 eV along a, 2.60 eV along b and 1.91 eV along c.", "Up to 9 eV, the mean ε₂, smoothed, has peaks of 8.6 at 3.1 eV, 13 at 4.4 eV and 6.7 at 7.1 eV.", "Light of 589 nm lies above the direct gap, so the index there is the real part of a complex one, which we haven't tested and which can change fast with the wavelength. The mean index rises by 0.1435 from 656 to 486 nm, for an Abbe number of 14.6, which doesn't count, since the crystal absorbs at or near those wavelengths.", "Sunlight (AM1.5G) offers 25.7 mA/cm² above the band gap of 1.59 eV, of which a film 500 nm thick on a mirror, with no reflection at its front, absorbs 16.7 by direct transitions. With only the radiative loss of a perfect absorber with that gap, a film's efficiency would be 19.7%.", "Spin–orbit coupling, which is left out, narrows the least direct gap by 0.14 eV, and may move the onsets by as much."]}, "run_times": {"this_property": ["HSE06 single point with band energies (8 atoms, 147 k-points, bands at 7 k-points): 31 s on 16 vCPUs (AMD EPYC).", "r²SCAN single point with independent-particle optics, 2 runs (8 atoms, 100 k-points): 13 s (1 k-point for the optics, 36 empty bands) and 3.7 min (57 empty bands) on 4 vCPUs (AMD EPYC).", "Together these used 24 vCPU-minutes."]}}